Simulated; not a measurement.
{"material": "amorphous SiO₂/largely crystalline HfO₂ with an oxide layer of 50% Dy and 50% Ti", "family": "dipole layers between amorphous silica and largely crystalline hafnia", "design": {"dopant": "Dy", "codopant": "Ti", "share": 50}, "added_cations_1e14_per_cm2": {"Dy": 3.63, "Ti": 3.63}, "method": "Learned potentials made this structure. NEP89 quenched the two films, and PET-MAD relaxed them, and then, with every mass set to 25 u, melted the middle of the stack at 5000 K, held it at 3200 K for 4.5 ps, cooled it to 1400 K in 9 ps and then to 100 K, and relaxed it. r²SCAN in our DFT code at 500 eV (PAW, Γ point, dipole correction) then relaxed it for up to 12 steps, towards 0.12 eV/Å. Atoms tagged 0 stayed where the potentials put them, and those tagged 2 moved as one body. The undoped stacks' and crystalline oxides' values were calculated beforehand in our DFT code, with the same PAW files. A threshold shift is the vacuum step of a blank, which is the same stack with a layer of HfO₂, less this stack's. The learned potential is poor for open 4f shells, so it melted Y in place of Dy, and only the DFT relaxation tells the two apart. There Dy is trivalent, with its 4f electrons held in the core, so their levels are left out of the gap.", "check_against_measurements": "This method missed its check: for six elements, differences between mean shifts were 0.32 V off, where 0.25 was allowed and predicting no change gives 0.44. That supports a large change's direction, and not its size. The other quantities are unchecked. Measured with Dy alone, in other stacks: about −0.25 V from a 1 nm cap, of which an unknown share reached the interface (Van Elshocht et al., Journal of Vacuum Science and Technology B 27, 209, 2009). Measured with Ti alone, in other stacks: about +0.25 V for 1 nm of its oxide (Maeng et al., Applied Physics Letters 96, 082905, 2010).", "limits": "There is no silicon channel, gate metal or fixed charge, and the layer was put at the interface by hand. The potentials have no explicit long-range electrostatics. PET-MAD's energies favour large dipoles more than r²SCAN's do, so it probably exaggerates differences between layers. The slab's free faces can set its gap. The melt's height is fixed by an assumed volume for each oxide, which the added thickness mostly repeats.", "note": "This is one small glass. Its step scatters from glass to glass by 0.6 to 1.2 V, depending on the layer, so only the mean of many is a prediction. A state's shares are as our DFT code divides it among the atoms, and another division would give other shares.", "caution": "Some of these results are doubtful; see the notes after them.", "zero_of_the_shifts": "The blank only adds HfO₂ to HfO₂, which should shift nothing, yet its vacuum step lies 0.26 ± 0.05 V from that of the stack with no layer, for an unknown cause. So the zero of these shifts is unsure by about that much, and those from the blank were mostly more negative than the measured ones. This layer's mean shift is negative from the blank and positive from the stack with no layer, so the calculation doesn't show which way it moves a threshold.", "threshold_shift_of_all_cells_V": {"mean": -0.219, "standard_error": 0.068, "cells": 127, "mean_from_the_stack_with_no_layer": 0.053}, "r2SCAN": {"vacuum_step_hafnia_less_silica_eV": -0.581, "slab_gap_eV": 3.113, "highest_filled_state_shares": {"O": 0.95, "Si": 0.0, "Hf": 0.04, "Dy": 0.0, "Ti": 0.0}, "lowest_empty_state_shares": {"O": 0.23, "Si": 0.0, "Hf": 0.03, "Dy": 0.01, "Ti": 0.73}, "threshold_shift_V": -0.685, "largest_force_left_eV_per_angstrom": 0.108, "dopants": {"Dy": {"effective_coordination_number": 5.52, "oxygen_bond_angstrom": 2.286, "share_of_its_oxygens_on_Si": 0.55, "share_of_its_oxygens_on_Hf": 0.36}, "Ti": {"effective_coordination_number": 3.95, "oxygen_bond_angstrom": 1.842, "share_of_its_oxygens_on_Si": 0.31, "share_of_its_oxygens_on_Hf": 0.5}}, "Si_O_Si_bridges": 42, "oxygens_on_one_Si": 12, "O_O_bonds": 0}, "structure_from_the_learned_potentials": {"cell_angstrom": [10.5, 10.5, 29.0], "elements": "O O Si O O O O O O Si Si O Si Si Si O O O Si O O O Si O O O Si Si O O Si O O O Si O Si O O Si O O O O O Si O Si O Si Si O O Si Si Si O O O O O Si O O O O Si Si O O O O Hf O O Hf Hf O O Hf O O O Hf O O O O O O O O O Hf O O O Hf Hf O O Hf O Hf O O Hf O Hf O Hf O O O Hf O Hf Hf O O O O O Hf Hf O Hf Hf Hf Hf O O O O O O Hf O O O O Hf O O Dy Ti O Ti O O O O Ti Dy Dy O Ti Dy O O O O O O O O", "tags": "0111101110000010111110111110000101101110001000100110001101101110110101012112212111112221121122221122211112222121211112222211211211111122112222221111111111111111111111", "positions_angstrom": [[4.499, 5.243, 8.09], [1.723, 2.885, 10.035], [3.085, 4.98, 14.571], [0.151, 7.751, 17.781], [1.613, 9.302, 11.948], [5.368, 9.921, 7.92], [5.828, 8.022, 13.743], [8.613, 0.268, 10.014], [9.024, 6.115, 11.171], [0.792, 3.009, 8.74], [7.914, 2.068, 6.466], [8.447, 5.785, 8.599], [2.76, 0.124, 5.726], [0.438, 2.083, 5.956], [7.971, 6.531, 9.961], [2.792, 8.955, 5.312], [1.244, 5.808, 11.413], [8.115, 8.155, 9.876], [10.32, 6.057, 12.215], [6.348, 6.195, 10.051], [9.445, 9.308, 11.934], [0.823, 3.657, 5.571], [3.136, 9.213, 11.337], [5.974, 1.139, 9.916], [6.861, 9.557, 11.706], [7.886, 2.436, 11.226], [1.451, 2.059, 11.428], [3.788, 9.513, 8.113], [1.086, 4.467, 8.022], [6.609, 2.054, 5.461], [2.963, 7.455, 6.143], [3.35, 7.591, 11.512], [4.731, 3.863, 5.836], [5.585, 2.355, 12.265], [5.118, 5.167, 9.628], [4.02, 1.155, 5.307], [2.867, 6.056, 11.612], [0.23, 9.891, 14.167], [4.325, 9.854, 12.411], [8.201, 5.135, 7.142], [9.337, 1.757, 5.713], [6.716, 5.608, 6.573], [10.437, 1.475, 11.418], [8.079, 3.522, 7.17], [2.84, 0.066, 7.345], [6.01, 0.874, 8.336], [5.816, 3.72, 9.931], [5.057, 2.26, 5.994], [9.622, 5.495, 6.372], [9.18, 1.734, 10.432], [6.256, 2.459, 10.807], [3.342, 8.028, 7.62], [1.396, 0.926, 5.266], [5.08, 5.308, 6.561], [0.268, 9.011, 12.815], [5.872, 9.415, 12.998], [7.493, 1.018, 7.657], [2.656, 1.006, 11.446], [3.269, 5.37, 13.023], [1.676, 6.366, 6.16], [3.783, 5.285, 10.52], [4.017, 2.482, 16.08], [9.743, 2.791, 9.349], [4.261, 6.503, 5.762], [3.457, 9.526, 9.753], [8.094, 1.328, 15.702], [0.707, 5.04, 6.509], [8.252, 9.423, 10.879], [0.707, 1.94, 7.538], [1.676, 2.858, 12.85], [5.08, 1.998, 7.606], [6.37, 0.12, 14.054], [9.089, 4.713, 22.196], [9.135, 2.244, 19.867], [5.566, 10.222, 20.094], [3.838, 2.126, 23.301], [7.338, 2.127, 23.303], [7.965, 6.574, 15.395], [5.587, 6.075, 23.676], [10.088, 0.617, 15.583], [2.006, 10.292, 20.078], [5.62, 7.492, 19.974], [9.061, 10.207, 19.914], [9.136, 8.932, 18.184], [0.334, 8.85, 21.92], [9.09, 3.271, 23.725], [3.837, 8.849, 21.916], [0.347, 2.648, 18.128], [7.282, 5.146, 17.982], [3.842, 6.127, 21.717], [9.139, 5.004, 19.904], [0.654, 5.205, 18.019], [7.332, 8.848, 21.918], [9.082, 9.962, 22.203], [7.336, 6.129, 21.717], [9.083, 0.827, 23.675], [3.828, 4.809, 18.151], [0.379, 6.499, 19.563], [5.585, 9.965, 22.206], [7.342, 3.599, 21.909], [2.087, 3.268, 23.719], [0.3, 1.072, 19.514], [5.406, 2.191, 19.508], [5.776, 3.774, 18.291], [7.302, 7.862, 18.035], [0.338, 6.129, 21.716], [5.59, 4.715, 22.194], [5.586, 0.83, 23.682], [0.334, 7.372, 23.306], [3.154, 2.359, 17.426], [3.836, 7.373, 23.306], [2.513, 8.823, 15.833], [9.082, 8.517, 23.73], [5.667, 4.95, 20.05], [9.17, 3.781, 18.221], [2.222, 7.3, 19.213], [7.395, 6.405, 19.59], [0.336, 2.126, 23.299], [2.085, 6.073, 23.672], [3.84, 3.597, 21.907], [2.086, 0.826, 23.672], [0.334, 0.878, 21.716], [8.648, 9.362, 16.034], [7.372, 1.197, 19.588], [7.332, 7.373, 23.307], [2.115, 4.975, 20.144], [2.035, 3.744, 18.513], [2.085, 9.96, 22.2], [5.603, 8.894, 18.519], [3.933, 6.298, 19.589], [4.355, 7.426, 17.75], [2.136, 2.273, 19.871], [1.118, 1.969, 15.515], [7.106, 10.441, 17.938], [3.843, 0.878, 21.718], [2.085, 8.516, 23.728], [3.673, 0.967, 19.67], [9.487, 4.027, 16.063], [7.333, 0.879, 21.719], [0.338, 3.598, 21.905], [5.583, 8.52, 23.734], [2.089, 4.712, 22.194], [9.086, 6.075, 23.674], [5.588, 3.273, 23.72], [7.478, 2.2, 13.708], [3.778, 9.885, 16.283], [7.5, 2.65, 18.15], [0.505, 3.268, 14.479], [9.657, 2.145, 13.972], [5.525, 9.195, 16.234], [9.111, 7.55, 19.798], [1.573, 4.895, 15.131], [7.179, 10.312, 15.998], [5.873, 6.995, 15.64], [2.139, 6.966, 16.92], [9.93, 4.929, 13.337], [8.616, 5.079, 14.817], [3.732, 1.626, 13.135], [0.114, 7.408, 13.087], [3.64, 3.403, 14.742], [3.92, 1.001, 15.317], [3.916, 10.219, 18.05], [3.881, 6.012, 15.493], [5.49, 2.936, 16.449], [7.184, 4.196, 14.249], [10.328, 0.132, 17.629]]}, "structure_after_r2SCAN": {"cell_angstrom": [10.5, 10.5, 29.0], "elements": "O O Si O O O O O O Si Si O Si Si Si O O O Si O O O Si O O O Si Si O O Si O O O Si O Si O O Si O O O O O Si O Si O Si Si O O Si Si Si O O O O O Si O O O O Si Si O O O O Hf O O Hf Hf O O Hf O O O Hf O O O O O O O O O Hf O O O Hf Hf O O Hf O Hf O O Hf O Hf O Hf O O O Hf O Hf Hf O O O O O Hf Hf O Hf Hf Hf Hf O O O O O O Hf O O O O Hf O O Dy Ti O Ti O O O O Ti Dy Dy O Ti Dy O O O O O O O O", "tags": "0111101110000010111110111110000101101110001000100110001101101110110101012112212111112221121122221122211112222121211112222211211211111122112222221111111111111111111111", "positions_angstrom": [[4.499, 5.243, 8.09], [1.784, 2.793, 9.969], [3.225, 4.842, 14.397], [0.317, 7.623, 17.434], [1.5, 9.205, 11.649], [5.368, 9.921, 7.92], [5.984, 7.949, 13.52], [8.619, 0.294, 9.946], [9.007, 6.134, 11.118], [0.792, 3.009, 8.74], [7.914, 2.068, 6.466], [8.447, 5.785, 8.599], [2.76, 0.124, 5.726], [0.438, 2.083, 5.956], [7.973, 6.576, 9.916], [2.792, 8.955, 5.312], [1.257, 5.845, 11.218], [8.191, 8.177, 9.75], [10.364, 6.061, 12.056], [6.35, 6.278, 10.008], [9.335, 9.307, 11.921], [0.823, 3.657, 5.571], [3.098, 9.224, 11.274], [5.978, 1.198, 9.908], [6.776, 9.523, 11.455], [7.928, 2.445, 11.231], [1.492, 1.932, 11.331], [3.788, 9.513, 8.113], [1.086, 4.467, 8.022], [6.609, 2.054, 5.461], [2.963, 7.455, 6.143], [3.354, 7.598, 11.522], [4.731, 3.863, 5.836], [5.629, 2.451, 12.247], [5.162, 5.204, 9.601], [4.02, 1.155, 5.307], [2.87, 6.066, 11.509], [0.399, 9.895, 13.947], [4.32, 9.806, 12.371], [8.201, 5.135, 7.142], [9.337, 1.757, 5.713], [6.716, 5.608, 6.573], [10.475, 1.386, 11.338], [8.079, 3.522, 7.17], [2.84, 0.066, 7.345], [6.01, 0.874, 8.336], [5.918, 3.787, 9.912], [5.057, 2.26, 5.994], [9.622, 5.495, 6.372], [9.197, 1.734, 10.421], [6.32, 2.512, 10.793], [3.342, 8.028, 7.62], [1.396, 0.926, 5.266], [5.08, 5.308, 6.561], [0.247, 8.979, 12.64], [5.912, 9.368, 12.824], [7.493, 1.018, 7.657], [2.654, 0.819, 11.33], [3.215, 5.242, 12.852], [1.676, 6.366, 6.16], [3.813, 5.314, 10.443], [4.192, 2.259, 15.807], [9.757, 2.828, 9.366], [4.261, 6.503, 5.762], [3.494, 9.493, 9.716], [8.206, 1.236, 15.533], [0.707, 5.04, 6.509], [8.235, 9.437, 10.767], [0.707, 1.94, 7.538], [1.766, 2.751, 12.71], [5.08, 1.998, 7.606], [6.457, 0.09, 13.835], [9.254, 4.593, 21.812], [9.297, 2.127, 19.508], [5.718, 10.117, 19.72], [4.003, 2.006, 22.917], [7.503, 2.007, 22.919], [8.333, 6.716, 15.198], [5.752, 5.955, 23.292], [10.181, 0.566, 15.345], [2.176, 10.175, 19.683], [5.78, 7.363, 19.625], [9.227, 10.083, 19.556], [9.298, 8.792, 17.83], [0.499, 8.73, 21.536], [9.256, 3.151, 23.341], [4.002, 8.729, 21.533], [0.515, 2.506, 17.783], [7.391, 5.042, 17.557], [4.007, 6.007, 21.333], [9.253, 4.89, 19.56], [0.757, 5.057, 17.731], [7.497, 8.728, 21.534], [9.247, 9.842, 21.819], [7.501, 6.009, 21.333], [9.248, 0.707, 23.291], [3.967, 4.693, 17.748], [0.533, 6.399, 19.21], [5.75, 9.845, 21.822], [7.507, 3.479, 21.525], [2.252, 3.148, 23.335], [0.471, 0.94, 19.171], [5.583, 2.08, 19.141], [5.924, 3.636, 17.895], [7.456, 7.728, 17.675], [0.503, 6.009, 21.332], [5.755, 4.595, 21.81], [5.751, 0.71, 23.298], [0.5, 7.252, 22.922], [3.457, 2.199, 17.228], [4.001, 7.253, 22.922], [2.649, 8.594, 15.471], [9.247, 8.397, 23.346], [5.835, 4.809, 19.637], [9.351, 3.648, 17.931], [2.385, 7.166, 18.855], [7.543, 6.275, 19.208], [0.501, 2.006, 22.916], [2.25, 5.953, 23.288], [4.005, 3.477, 21.523], [2.251, 0.706, 23.289], [0.499, 0.758, 21.332], [8.82, 9.288, 15.692], [7.521, 1.082, 19.231], [7.497, 7.253, 22.923], [2.302, 4.851, 19.766], [2.191, 3.617, 18.175], [2.25, 9.84, 21.817], [5.762, 8.766, 18.18], [4.098, 6.171, 19.209], [4.51, 7.304, 17.403], [2.294, 2.163, 19.534], [1.205, 1.924, 15.298], [7.258, 10.303, 17.614], [4.009, 0.758, 21.334], [2.251, 8.396, 23.344], [3.831, 0.854, 19.268], [9.648, 3.966, 15.787], [7.498, 0.759, 21.335], [0.503, 3.478, 21.521], [5.748, 8.4, 23.351], [2.255, 4.592, 21.81], [9.251, 5.955, 23.29], [5.754, 3.153, 23.336], [7.392, 2.384, 13.842], [3.944, 9.614, 15.929], [7.653, 2.553, 17.808], [0.539, 3.231, 14.319], [9.655, 2.174, 13.806], [5.72, 9.012, 15.927], [9.256, 7.43, 19.436], [1.753, 4.838, 15.066], [7.313, 10.174, 15.69], [6.139, 6.803, 15.357], [2.301, 6.766, 16.585], [10.061, 4.89, 13.155], [8.809, 5.178, 14.644], [3.799, 1.538, 12.955], [0.117, 7.388, 12.96], [3.72, 3.247, 14.56], [3.958, 0.805, 15.064], [4.069, 10.057, 17.675], [4.154, 5.843, 15.204], [5.734, 2.639, 15.988], [7.204, 4.495, 14.218], [10.497, -0.003, 17.31]]}, "notes_on_the_results": {"known_limit": "Where our DFT code holds a lanthanide's 4f shell in the core, it uses pslibrary's PAW files with an added f projector. That projector was set by agreement with VASP, so a repeat in VASP isn't wholly independent. "}, "run_times": ["melt and quench of 2 cells with the learned potential PET-MAD, 64 runs (166 atoms): 2,446 to 5,198 s each on 4 vCPUs (AMD EPYC, Intel Xeon).", "r²SCAN relaxation in our DFT code, 127 runs (166 atoms): 114 to 1,018 s each on 16 vCPUs (AMD EPYC, Intel Xeon).", "HSE06 single point in our DFT code, 4 runs (166 atoms): 541 to 1,932 s each on 16 vCPUs (AMD EPYC, Intel Xeon)."]}